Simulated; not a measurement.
{"formula": "RbMg2In2Cl7", "space_group": "C2/m", "property": "relaxed structure and formation energy", "method": {"name": "r²SCAN+rVV10", "program": "dft"}, "notes": ["A learned potential took the relaxation's first steps, and DFT finished it. No distortion of lower symmetry was looked for, except any that an order of spins or orbitals brings, so the crystal may be unstable against one.", "The hull is built from a list of measured and predicted phases of these elements, in the same method. Most of those were relaxed by a learned potential and then loosely by DFT, which in a few left the potential's cell as it was.", "A label such as Cl1 counts that element's sites, in the structure's order.", "The formation energy is relative to bcc Rb, hcp Mg, fcc In and Cl₂ molecules.", "Our list of phases has no other structure of this formula, so none was compared.", "The gap of a halide in r²SCAN+rVV10 is typically 25 to 35% too narrow, by our tests."], "structure": {"cell": {"a": 7.014, "b": 6.988, "c": 13.034, "beta": 100.67}, "sites": [["Rb", "2a", 0, 0, 0], ["Mg", "4i", 0.4299, 0, 0.8033], ["In", "4i", 0.1838, 0, 0.3731], ["Cl", "2b", 0, 0.5, 0], ["Cl", "4i", 0.381, 0, 0.6119], ["Cl", "8j", 0.1864, 0.252, 0.8077]], "relaxed_in": "r²SCAN+rVV10", "before_relaxation": {"source": "a calculated one from the Alexandria database", "space_group": "C2/m", "cell": {"a": 7.166, "b": 7.122, "c": 13.435, "beta": 102.52}, "sites": [["Rb", "2a", 0, 0, 0], ["Mg", "4i", 0.4184, 0, 0.8041], ["In", "4i", 0.2077, 0, 0.3674], ["Cl", "2b", 0, 0.5, 0], ["Cl", "4i", 0.3579, 0, 0.6157], ["Cl", "8j", 0.1749, 0.2513, 0.8089]]}}, "values": {"formation_energy_eV_per_atom": -1.831, "energy_above_hull_meV_per_atom": 26, "cohesive_energy_eV_per_atom": 3.41, "band_gap_eV": 3.67, "gap_is_direct": true, "least_direct_gap_eV": 3.67, "density_g_per_cm3": 3.24, "volume_Å3_per_atom": 26.16, "magnetic_order": "none", "dimensions_of_bonding": 3, "is_polar": false, "nearest_neighbours_Å": {"Mg–Cl": 2.45, "In–Cl": 3.02, "Rb–Cl": 3.48}, "neighbours": {"Rb": "12 Cl (4 at 3.48, 2 at 3.49 and 6 at 3.51 Å) [RbCl₁₂ cuboctahedron]", "Mg": "6 Cl at 2.45 to 2.52 Å [MgCl₆ octahedron]", "In": "8 Cl at 3.02 to 3.62 Å [1 more Cl at 4.00 Å]", "Cl1": "2 Mg at 2.52 Å (180° apart) and 4 Rb (2 at 3.49 and 2 at 3.51 Å)", "Cl2": "1 Mg at 2.45 Å and 4 In (1 at 3.02, 1 at 3.16 and 2 at 3.53 Å)", "Cl3": "2 Mg at 2.46 and 2.49 Å (177° apart), 2 In at 3.19 and 3.62 Å and 2 Rb at 3.48 and 3.51 Å"}, "shortest_distances_of_other_pairs_Å": {"Mg–In": 3.86}, "lowest_mixture_of_other_formulas": [{"formula": "MgInCl3", "space_group": "Pnma", "share_of_atoms": 0.417, "formation_energy_eV_per_atom": -1.744, "structure_is_by_analogy": true}, {"formula": "RbMgCl3", "space_group": "P6_3/mmc", "share_of_atoms": 0.417, "formation_energy_eV_per_atom": -2.307, "structure_is_from": "the Materials Project"}, {"formula": "In7Cl9", "space_group": "Pa-3", "share_of_atoms": 0.148, "formation_energy_eV_per_atom": -1.137, "structure_is_from": "the Materials Project"}, {"formula": "In", "share_of_atoms": 0.018}], "energy_above_that_mixture_meV_per_atom": 26}, "notes_on_the_results": {"notes": ["Through its 6 Cl, Mg shares faces with 3 In, an edge with 1 In, and corners with 5 Mg (Mg–Cl–Mg 177 to 180°) and 1 In. Through its 8 Cl, In shares faces with 3 Mg, edges with 1 Mg and 7 In, and corners with 1 Mg and 2 In. That count leaves out Rb.", "No moments survive from a start with parallel spins.", "The band gap is direct, at the zone-boundary point k = (0.5, 0.5, −0.5). Here k is in the reciprocal axes of the conventional cell."], "on_the_method": {"known_error": "On compounds with a large volume per atom in our tests, it missed measured formation enthalpies by 0.06 eV per atom and volumes by 1.7% on average. Its competing phases and elements may have used any of our builds. Put on one zero, their energies agreed within 0.13 meV per atom in nine of ten, but about one magnetic run in fifty ended in another state."}}, "run_times": {"relaxation_and_ground_state": ["The learned potential PET-MAD, first guess at the structure, which DFT may not use (12 atoms): 14 s on 4 vCPUs (AMD EPYC).", "r²SCAN+rVV10 single point (12 atoms, 32 k-points, spin-polarised): 27 s on 4 vCPUs (Intel Xeon).", "r²SCAN+rVV10 relaxation, 2 runs (12 atoms): 5 s (147 k-points, 2 steps) and 8 s (32 k-points, 8 steps) on 16 vCPUs (AMD EPYC).", "r²SCAN+rVV10 single point with band energies (12 atoms, 32 k-points, bands at 75 k-points): 9 s on 16 vCPUs (Intel Xeon).", "r²SCAN+rVV10 single point with band energies (12 atoms, 32 k-points, bands at 8 k-points): 15 s on 4 vCPUs (Intel Xeon).", "Together these used 9.6 vCPU-minutes."]}}